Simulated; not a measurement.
{"formula": "Pd2PtSn", "space_group": "P4/mmm", "property": "Bader charges", "method": {"name": "r²SCAN, with Bader's analysis of the density", "program": "our DFT code", "known_error": "In our tests on over 100 crystals, our DFT code's and VASP's mean charges of an element differed by 0.01 e in the median, and by about 0.3 e at most, in perchlorates, where our DFT code's match a calculation with all the electrons."}, "notes": ["A Bader charge is not an oxidation state: in a salt it's usually smaller, and in an alloy it also counts how the atoms share the space.", "Our own script averages the atoms' charges, and gives any maximum of the density on a bond between two like atoms of a non-metal or metalloid to those atoms.", "Electrons between the atoms, as in an electride, count as an atom's unless the density has a maximum there.", "The values leave out spin–orbit coupling."], "structure": {"cell": {"a": 3.991, "c": 4.043}, "sites": [["Pd", "2e", 0, 0.5, 0.5], ["Pt", "1a", 0, 0, 0], ["Sn", "1c", 0.5, 0.5, 0]], "relaxed_in": "r²SCAN", "starting_structure": "a calculated one from the Alexandria database"}, "values": {"mean_charges_e": {"Pd": -0.2, "Pt": -0.61, "Sn": 1.01}, "mean_basin_volumes_Å3": {"Pd": 15.6, "Pt": 18.5, "Sn": 14.7}}, "ground_state": {"method": "r²SCAN", "program": "our DFT code", "energy_above_hull_meV_per_atom": 0, "magnetic_order": "none"}, "run_times": {"this_property": ["Our DFT code, r²SCAN single point with Bader charges (4 atoms, 3,168 k-points): 20 s on 4 vCPUs (AMD EPYC)."]}}